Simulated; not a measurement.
{"formula": "Sc5RuAu4", "space_group": "P4/mmm", "property": "Mössbauer parameters", "of": {"nucleus": "197Au"}, "method": {"name": "r²SCAN", "program": "dft", "known_error": "Those of linear gold(I) were 11 to 38% too small, and those of square-planar gold(III) up to 1.9 mm/s off, most of all where the measured one is near zero."}, "notes": ["Spin–orbit coupling is left out, which can move the gradients at and beside Au. In our tests it moved some heavy elements' by next to nothing, and Bi's in Bi₂Se₃ by over half.", "The line was fitted to shifts from −1.47 to +2.45 mm/s, so one outside that range may be further off."], "caution": "Some of these results are doubtful; see the notes after them.", "values": {"sites": {"Au1": {"isomer_shift_mm_per_s": null, "quadrupole_splitting_mm_per_s": -0.15, "Vzz_1e21_V_per_m2": -1.4, "asymmetry": 0, "Vzz_axis": "along c"}, "Au2": {"isomer_shift_mm_per_s": null, "quadrupole_splitting_mm_per_s": -0.8, "Vzz_1e21_V_per_m2": -7.54, "asymmetry": 0, "Vzz_axis": "along c"}}}, "structure": {"cell": {"a": 3.318, "c": 17}, "sites": [["Sc", "1a", 0, 0, 0], ["Sc", "2g", 0, 0, 0.2051], ["Sc", "2g", 0, 0, 0.4108], ["Ru", "1d", 0.5, 0.5, 0.5], ["Au", "2h", 0.5, 0.5, 0.1012], ["Au", "2h", 0.5, 0.5, 0.3066]], "relaxed_in": "r²SCAN", "starting_structure": "a calculated one from the Alexandria database"}, "ground_state": {"method": "r²SCAN", "program": "dft", "energy_above_hull_meV_per_atom": 9, "magnetic_order": "none"}, "notes_on_the_results": {"notes": ["The parameters are for atoms at rest. Velocities are for the γ ray of 77.3 keV. The splitting has the sign of eQVzz, for the ground level's tabulated quadrupole moment Q of +547 mb (Stone, IAEA, INDC(NDS)-0833, 2021). A site's number counts its element's sites in the structure's order.", "At Au1 the isomer shift comes out as +5.74 mm/s.", "At Au1, a coarser mesh of k-points changes the quadrupole splitting by 0.02 mm/s.", "At Au2 the isomer shift comes out as +5.77 mm/s.", "By Löwdin's projections in the DFT code, Au1's d orbitals hold 9.60 electrons, and dxy + dx²−y² − (dxz + dyz)/2 − dz² is 0.00, with z along the axis of Vzz; Au2's d orbitals hold 9.60 electrons, and dxy + dx²−y² − (dxz + dyz)/2 − dz² is +0.01, with z along the axis of Vzz. These counts move charge from anions to cations, so they compare only between sites with like neighbours, and to about 0.03 electron. A positive imbalance makes Vzz more positive, but uneven p orbitals, which aren't counted, often outweigh it.", "The isomer shift is against a source in Pt, from the density at the nucleus by a straight line that is fitted to the measured shifts of 12 sites. It misses those by nearly a fifth of their range, so the shift isn't given as a value."]}, "run_times": {"this_property": ["r²SCAN single point with electric field gradients (10 atoms, 2,166 k-points): 91 s on 4 vCPUs (Intel Xeon).", "r²SCAN single point with electric field gradients on a coarser k-mesh as a check (10 atoms, 1,024 k-points): 41 s on 4 vCPUs (Intel Xeon).", "r²SCAN single point (10 atoms, 484 k-points): 23 s on 4 vCPUs (AMD EPYC).", "Together these used 10 vCPU-minutes."]}}